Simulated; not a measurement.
{"title": "GeH₄(g) + Cl* → H* + GeH₃Cl(g), at a surface Ge atom on Cl-covered Ge(001)-2×1", "sort": "exchange with a surface group", "process": "epitaxy on Ge from the vapour, or its doping, pretreatment or contamination", "equation": "GeH₄(g) + Cl* → H* + GeH₃Cl(g)", "surface": "Cl-covered Ge(001)-2×1: rows of dimers, eight to a cell. Each dangling bond bears Cl. The site is a surface Ge atom. In the equation, * marks a group on the surface.", "molecules": ["germane"], "series": [{"series": "exchange with a surface group, as the crystal changes (reaction: GeH₄(g) + Cl* → H* + GeH₃Cl(g); face: (001)-2×1; cover of the other sites: Cl)", "what_changes": "the crystal", "here": "Ge, at a surface Ge atom"}, {"series": "exchange with a surface group, as the reaction changes (crystal: Ge; face: (001)-2×1; cover of the other sites: Cl; at a surface Ge atom)", "what_changes": "the reaction", "here": "GeH₄(g) + Cl* → H* + GeH₃Cl(g)"}, {"series": "exchange with a surface group, as the face changes (reaction: GeH₄(g) + Cl* → H* + GeH₃Cl(g); crystal: Ge; cover of the other sites: Cl; at a surface Ge atom)", "what_changes": "the face", "here": "(001)-2×1"}, {"series": "exchange with a surface group, as the site's atoms change (reaction: GeH₄(g) + Cl* → H* + GeH₃Cl(g); crystal: Ge; face: (001)-2×1; cover of the other sites: Cl)", "what_changes": "the site's atoms", "here": "at a surface Ge atom"}], "method": {"slab": "The slab has 7 atomic layers, and was built at the bulk's r²SCAN+rVV10 lattice constants. Its lowest two layers are held, as is the underside's ending of H. The top's reconstruction and cover were chosen, and weren't tested against others. For this record DFT relaxed all but the 64 held atoms of the slab's 160 (Ge₁₁₂H₃₂Cl₁₆), in a periodic cell of 16.00 by 16.00 Å at 90° (2.56 nm²) that is 27.5 Å high.", "dft": "Plane-wave PAW DFT in our DFT code, with a cutoff of 510 eV (around which the plane waves fade out), the single k-point (0.25, 0.25), Gaussian smearing of 0.02 eV and a dipole correction. Each gas is one molecule in a box, at the same cutoff. Structures were converged on r²SCAN+rVV10's own forces, to 0.03 eV/Å unless a doubt says otherwise, by our optimiser, in which a learned potential only chooses the next point. Each energy is then a single point with a search for lower electronic states, magnetic ones included. The values in HSE06-D3(BJ), rev-vdW-DF2, RPBE and ωB97M-V are such single points on r²SCAN+rVV10's structures, and not those methods' own minima or saddles. RPBE has no dispersion term, so can put a state that dispersion binds, as it does a large adsorbed molecule, far too high.", "search": "Paths were searched with the potential PET-MAD (PET-MAD-S 1.6, learned from r²SCAN without spin), with D3(BJ) added. From 1 choice of reacting atoms it relaxed 112 poses with the bonds half made, tried to climb from 17 of them to saddles, and drove the bonds from 10 other starts, and found 13 paths, repeats included. 2 of the lowest paths were then tried in DFT. The record gives one that runs downhill from the gas if there is one, and otherwise the lowest, preferring those without side reactions. Each saddle has a negative curvature in DFT, and was followed down on both sides. A lower path, or another reaction altogether, may exist. Any barrier between the gas and the path's start wasn't searched for in DFT.", "clusters": "A value “on a cluster” is the slab's in ωB97M-V, plus the named method's less ωB97M-V's on H13ClGe5, which is cut from each structure around the reacting atoms, with H on its 9 cut bonds. A gas is its own cluster. Those runs are our DFT code's, all-electron and scalar-relativistic, with the functionals in x2c-TZVPPall with added diffuse functions, and with no counterpoise correction. CCSD(T) is on restricted Hartree–Fock orbitals, with a frozen core and frozen natural orbitals, in x2c-TZVPPall, and MP2 adds the step to x2c-QZVPPall with diffuse functions, without extrapolating. Whatever the cluster leaves out, such as most of a molecule's binding by dispersion, stays the hybrid's. As a test of the cut, the change from r²SCAN+rVV10 to ωB97M-V in the barrier differs by 0.09 eV between cluster and slab, or 7% of that value.", "zero_point_terms": "They are harmonic, from the vibrations of 10 atoms at and around the reacting bonds, with all the others held. Each is for r²SCAN+rVV10's own states, and needn't suit a method whose value is between others.", "warnings": "The optimiser's points go through the program's interface for dynamics, which can warn of a trajectory's energy whenever the search jumps to an unrelated structure. A real change of electronic state at a given structure shows against its single point, and is then listed as a doubt."}, "known_errors": ["This sort of step hasn't been checked against measurements. Where 17 of our saddles' energies from the gas were set against experiments, mostly for small molecules on silicon and metals, r²SCAN+rVV10 was off by 0.38 eV on average (70% of their mean size), and too low in 16. On the same structures the error was 0.30 eV (55%) in rev-vdW-DF2, 0.28 eV (51%) in RPBE.", "In 94 random steps of this kind, a second search with two to four times the tries found a path more than 0.1 eV lower, or one with no barrier, in 6, where barriers averaged 1.0 eV. Six slower ones hadn't ended, and neither search can find a mechanism that wasn't among its routes.", "On our structures, mostly of non-metals, VASP's single points repeated 133 of r²SCAN+rVV10's barriers to 0.008 eV on average (1% of their mean size), and 159 reaction energies to 0.012 eV (1%). A finer k-mesh moved such values by under 0.01 eV on average (under 1%), and by 0.17 eV at most.", "Energies are electronic ones, extrapolated to no smearing, with no zero-point, thermal or entropy terms and no spin–orbit coupling. They hold for this slab and coverage, and the slab's size wasn't varied for this case."], "reacting_bonds": {"site_and_mechanism": "the two bonds swap partners", "bonds_to_form": ["H162–Ge11", "Ge161–Cl159"], "bonds_to_break": ["H162–Ge161", "Ge11–Cl159"]}, "outcome": "One saddle was found on the path.", "values": [{"quantity": "barrier", "definition": "The energy of the saddle less that of the path's start.", "eV": {"r²SCAN+rVV10": 1.24, "CCSD(T) on a cluster": 1.36, "HSE06-D3(BJ)": 1.22, "rev-vdW-DF2": 1.13, "RPBE": 1.67, "ωB97M-V": 1.27}, "agreement": "The slab's 4 methods with dispersion span 0.14 eV, or 11% of r²SCAN+rVV10's value.", "zero_point_term_to_add_eV": {"r²SCAN+rVV10": -0.03}}, {"quantity": "saddle's energy from the gas", "definition": "The energy of the saddle less that of the reactants apart. It's negative where the saddle lies below the gas's level.", "eV": {"r²SCAN+rVV10": 1.12, "CCSD(T) on a cluster": 1.21, "HSE06-D3(BJ)": 1.03, "rev-vdW-DF2": 1.02, "RPBE": 1.87, "ωB97M-V": 1.11}, "agreement": "The slab's 4 methods with dispersion agree on the sign, and span 0.10 eV, or 9% of r²SCAN+rVV10's value. RPBE, without dispersion, has the same sign as r²SCAN+rVV10.", "zero_point_term_to_add_eV": {"r²SCAN+rVV10": 0.0}}, {"quantity": "reverse barrier", "definition": "The energy of the saddle less that of the path's end.", "eV": {"r²SCAN+rVV10": 1.32, "CCSD(T) on a cluster": 1.61, "HSE06-D3(BJ)": 1.3, "rev-vdW-DF2": 1.14, "RPBE": 1.25, "ωB97M-V": 1.52}, "agreement": "The slab's 4 methods with dispersion span 0.38 eV, or 29% of r²SCAN+rVV10's value.", "zero_point_term_to_add_eV": {"r²SCAN+rVV10": -0.05}}, {"quantity": "largest rise", "definition": "Each method's own largest rise from one state to a later one, between the reactants and the products, among the states that it calculated. In r²SCAN+rVV10 it's from the path's start to the saddle.", "eV": {"r²SCAN+rVV10": 1.24, "CCSD(T) on a cluster": 1.36, "HSE06-D3(BJ)": 1.22, "rev-vdW-DF2": 1.13, "RPBE": 1.87, "ωB97M-V": 1.27}, "agreement": "The slab's 4 methods with dispersion span 0.14 eV, or 11% of r²SCAN+rVV10's value.", "zero_point_term_to_add_eV": {"r²SCAN+rVV10": -0.03}}, {"quantity": "adsorption energy", "definition": "The energy of the path's start less that of the reactants apart. It's negative where the gas binds, before it reacts. Only places near the reacting sites were searched.", "eV": {"r²SCAN+rVV10": -0.12, "CCSD(T) on a cluster": -0.15, "HSE06-D3(BJ)": -0.18, "rev-vdW-DF2": -0.11, "RPBE": 0.2, "ωB97M-V": -0.16}, "agreement": "The slab's 4 methods with dispersion agree on the sign, and span 0.07 eV, or 58% of r²SCAN+rVV10's value. RPBE, without dispersion, has the opposite sign to r²SCAN+rVV10.", "zero_point_term_to_add_eV": {"r²SCAN+rVV10": 0.03}}, {"quantity": "reaction energy", "definition": "The energy of the products apart less that of the reactants apart. It's negative where the step releases energy. The surface after was relaxed from this path's end, and may not be in its lowest form.", "eV": {"r²SCAN+rVV10": 0.02, "CCSD(T) on a cluster": -0.03, "HSE06-D3(BJ)": 0.05, "rev-vdW-DF2": 0.06, "RPBE": -0.11, "ωB97M-V": -0.03}, "agreement": "The slab's 4 methods with dispersion lie on both sides of zero, and span 0.09 eV.", "zero_point_term_to_add_eV": {"r²SCAN+rVV10": 0.02}}, {"quantity": "reaction energy before anything leaves", "definition": "The energy of the path's end less that of the reactants apart.", "eV": {"r²SCAN+rVV10": -0.21, "CCSD(T) on a cluster": -0.4, "HSE06-D3(BJ)": -0.27, "rev-vdW-DF2": -0.11, "RPBE": 0.62, "ωB97M-V": -0.41}, "agreement": "The slab's 4 methods with dispersion agree on the sign, and span 0.30 eV, or 143% of r²SCAN+rVV10's value. RPBE, without dispersion, has the opposite sign to r²SCAN+rVV10.", "zero_point_term_to_add_eV": {"r²SCAN+rVV10": 0.05}}, {"quantity": "desorption energy of what leaves", "definition": "The energy of the products apart less that of the path's end. It includes the surface's relaxation afterwards, and no barrier to it was searched for.", "eV": {"r²SCAN+rVV10": 0.23, "CCSD(T) on a cluster": 0.37, "HSE06-D3(BJ)": 0.31, "rev-vdW-DF2": 0.17, "RPBE": -0.74, "ωB97M-V": 0.38}, "agreement": "The slab's 4 methods with dispersion agree on the sign, and span 0.21 eV, or 91% of r²SCAN+rVV10's value. RPBE, without dispersion, has the opposite sign to r²SCAN+rVV10.", "zero_point_term_to_add_eV": {"r²SCAN+rVV10": -0.03}}], "rate_constants": {"about": "log₁₀ of rates in s⁻¹ over one saddle at one site, by harmonic transition-state theory. Each takes its method's energies, and r²SCAN+rVV10's quantum vibrations of the atoms that the zero-point terms cover, with those under 50 cm⁻¹ raised to that. The spread is that of the methods with dispersion. It isn't the whole error, since tunnelling, other paths, anharmonic motion and the other atoms' entropy are left out. None is given where a barrier is too low for the theory, or from a molecule that the method binds by under 3kT. They haven't been checked against measurements, and aren't rates of growth or etching.", "tables": [{"of": "From the gas over the saddle. It's for a free site and an ideal gas at 1 Torr, and holds while adsorbed molecules mostly desorb again. None is given where they would mostly fill the site.", "rates": [{"celsius": 300, "log10_per_second": {"r²SCAN+rVV10": -7.3, "CCSD(T) on a cluster": -8.1, "HSE06-D3(BJ)": -6.6, "rev-vdW-DF2": -6.5, "RPBE": -13.9, "ωB97M-V": -7.2}, "spread_in_decades": 1.6}, {"celsius": 400, "log10_per_second": {"r²SCAN+rVV10": -5.8, "CCSD(T) on a cluster": -6.5, "HSE06-D3(BJ)": -5.1, "rev-vdW-DF2": -5.1, "RPBE": -11.4, "ωB97M-V": -5.7}, "spread_in_decades": 1.4}, {"celsius": 500, "log10_per_second": {"r²SCAN+rVV10": -4.6, "CCSD(T) on a cluster": -5.2, "HSE06-D3(BJ)": -4.0, "rev-vdW-DF2": -4.0, "RPBE": -9.5, "ωB97M-V": -4.5}, "spread_in_decades": 1.2}]}, {"of": "From the path's start over the saddle. The molecule can desorb instead, so this doesn't rank gases by how readily they react.", "rates": [{"celsius": 300, "log10_per_second": {"r²SCAN+rVV10": null, "CCSD(T) on a cluster": null, "HSE06-D3(BJ)": 1.2, "rev-vdW-DF2": null, "RPBE": null, "ωB97M-V": null}}]}, {"of": "Backwards from the path's end over the saddle. The molecule can desorb instead, so this doesn't rank gases by how readily they react.", "rates": [{"celsius": 300, "log10_per_second": {"r²SCAN+rVV10": 1.5, "CCSD(T) on a cluster": -1.0, "HSE06-D3(BJ)": 1.7, "rev-vdW-DF2": null, "RPBE": null, "ωB97M-V": -0.2}}, {"celsius": 400, "log10_per_second": {"r²SCAN+rVV10": 3.2, "CCSD(T) on a cluster": 1.1, "HSE06-D3(BJ)": 3.4, "rev-vdW-DF2": null, "RPBE": null, "ωB97M-V": 1.8}}, {"celsius": 500, "log10_per_second": {"r²SCAN+rVV10": 4.5, "CCSD(T) on a cluster": 2.6, "HSE06-D3(BJ)": 4.6, "rev-vdW-DF2": null, "RPBE": null, "ωB97M-V": 3.2}}]}]}, "states": {"about": "All of these are r²SCAN+rVV10's, unless a key names another method. An atom's number is its place in the cell, and a bonded neighbour is any atom within about 1.3 times the sum of the covalent radii, which at a saddle can be a mere contact. Energies count from the surface before the step, with any arriving gas far away. An imaginary wavenumber is from DFT's curvature along a direction that the optimiser's model gave, so its size is a lower limit. Stiff vibrations are the harmonic ones above 1300 cm⁻¹, of the atoms around the reacting bonds alone. Bader's charges are left out where their basins were doubtful, and on a slab with covalent bonds between like atoms, where their signs can mislead. Löwdin's are on another scale, and are too positive by the electrons that their orbitals miss, as their mean shows. A slab's gap and edges are those of the whole thin slab at its k-points, surface states and underside included, so they aren't the material's own. Those points omit Γ, so they can overstate even the slab's gap, and serve only to compare states. Where a molecule has no bound empty level, its LUMO is a state of its box. The dipole is the whole cell's, and is positive where its positive end is on top.", "in_order": [{"state": "the surface before the step", "is": "a minimum", "lengths_Å": {"Ge11–Cl159": 2.15}, "bonded_neighbours_Å": {"Ge11": "Cl159 2.15, Ge23 2.45, Ge27 2.45, Ge12 2.52", "Cl159": "Ge11 2.15"}, "loewdin_charges_e": {"Ge11": 0.32, "Cl159": -0.19, "mean of all atoms": 0.03}, "gap_eV": {"r²SCAN+rVV10": 1.75, "HSE06-D3(BJ)": 2.15}, "band_edges_from_the_vacuum_eV": {"r²SCAN+rVV10": {"highest_filled": -6.6, "lowest_empty": -4.85}, "HSE06-D3(BJ)": {"highest_filled": -6.86, "lowest_empty": -4.71}}, "dipole_e_Å": -2.05}, {"state": "the arriving gas", "is": "a molecule of GeH₄", "lengths_Å": {"H162–Ge161": 1.52}, "stiff_vibrations_per_cm": [2165, 2175, 2176, 2176], "bonded_neighbours_Å": {"Ge161": "H162 1.52, H165 1.52, H164 1.52, H163 1.52", "H162": "Ge161 1.52"}, "loewdin_charges_e": {"Ge161": 0.39, "H162": -0.04, "mean of all atoms": 0.04}, "homo_lumo_gap_eV": {"r²SCAN+rVV10": 8.5, "HSE06-D3(BJ)": 8.66}}, {"state": "the path's start", "is": "a minimum", "energy_eV": -0.12, "lengths_Å": {"H162–Ge11": 3.9, "Ge161–Cl159": 3.87, "H162–Ge161": 1.52, "Ge11–Cl159": 2.15}, "stiff_vibrations_per_cm": [2155, 2163, 2167, 2184], "bonded_neighbours_Å": {"Ge11": "Cl159 2.15, Ge27 2.45, Ge23 2.45, Ge12 2.53", "Cl159": "Ge11 2.15", "Ge161": "H162 1.52, H165 1.52, H164 1.52, H163 1.52", "H162": "Ge161 1.52"}, "loewdin_charges_e": {"Ge11": 0.32, "Cl159": -0.19, "Ge161": 0.37, "H162": -0.07, "mean of all atoms": 0.03}, "gap_eV": {"r²SCAN+rVV10": 1.74, "HSE06-D3(BJ)": 2.14}, "dipole_e_Å": -2.04}, {"state": "the saddle", "is": "a saddle", "energy_eV": 1.12, "lengths_Å": {"H162–Ge11": 1.64, "Ge161–Cl159": 2.7, "H162–Ge161": 1.81, "Ge11–Cl159": 2.84}, "angles_deg": {"Ge161–H162–Ge11": 149, "Cl159–Ge11–H162": 68, "H162–Ge161–Cl159": 70, "Ge11–Cl159–Ge161": 74}, "imaginary_wavenumber_per_cm": 198, "stiff_vibrations_per_cm": [1669, 2102, 2207, 2244], "bonded_neighbours_Å": {"Ge11": "H162 1.64, Ge23 2.43, Ge27 2.43, Ge12 2.51", "Cl159": "Ge161 2.70", "Ge161": "H163 1.51, H165 1.51, H164 1.53, H162 1.81, Cl159 2.70", "H162": "Ge11 1.64, Ge161 1.81"}, "loewdin_charges_e": {"Ge11": 0.25, "Cl159": -0.44, "Ge161": 0.63, "H162": -0.07, "mean of all atoms": 0.03}, "gap_eV": {"r²SCAN+rVV10": 1.54, "HSE06-D3(BJ)": 1.97}, "dipole_e_Å": -1.6}, {"state": "the path's end", "is": "a minimum", "energy_eV": -0.21, "lengths_Å": {"H162–Ge11": 1.53, "Ge161–Cl159": 2.19, "H162–Ge161": 3.17, "Ge11–Cl159": 3.46}, "stiff_vibrations_per_cm": [2109, 2178, 2203, 2209], "bonded_neighbours_Å": {"Ge11": "H162 1.53, Ge27 2.44, Ge23 2.44, Ge12 2.49", "Cl159": "Ge161 2.19", "Ge161": "H163 1.51, H165 1.52, H164 1.52, Cl159 2.19", "H162": "Ge11 1.53"}, "loewdin_charges_e": {"Ge11": 0.13, "Cl159": -0.28, "Ge161": 0.62, "H162": 0.0, "mean of all atoms": 0.03}, "gap_eV": {"r²SCAN+rVV10": 1.75, "HSE06-D3(BJ)": 2.15}, "dipole_e_Å": -1.56}, {"state": "the surface after the step", "is": "a minimum", "lengths_Å": {"H162–Ge11": 1.53}, "stiff_vibrations_per_cm": [2105], "bonded_neighbours_Å": {"Ge11": "H162 1.53, Ge27 2.44, Ge23 2.44, Ge12 2.50", "H162": "Ge11 1.53"}, "loewdin_charges_e": {"Ge11": 0.12, "H162": 0.03, "mean of all atoms": 0.03}, "gap_eV": {"r²SCAN+rVV10": 1.75, "HSE06-D3(BJ)": 2.15}, "band_edges_from_the_vacuum_eV": {"r²SCAN+rVV10": {"highest_filled": -6.54, "lowest_empty": -4.79}, "HSE06-D3(BJ)": {"highest_filled": -6.8, "lowest_empty": -4.65}}, "dipole_e_Å": -1.96}, {"state": "the leaving gas", "is": "a molecule of GeH₃Cl", "lengths_Å": {"Ge161–Cl159": 2.15}, "stiff_vibrations_per_cm": [2168, 2184, 2184], "bonded_neighbours_Å": {"Cl159": "Ge161 2.15", "Ge161": "H163 1.52, H164 1.52, H165 1.52, Cl159 2.15"}, "loewdin_charges_e": {"Cl159": -0.29, "Ge161": 0.65, "mean of all atoms": 0.05}, "homo_lumo_gap_eV": {"r²SCAN+rVV10": 6.65, "HSE06-D3(BJ)": 7.32}}]}, "structures": {"about": "Positions in Å of the reacting groups and the atoms that hold them, with the vacuum along +z. The slab is periodic in its plane, so two bonded atoms may be printed a cell apart. The minima and saddles are r²SCAN+rVV10's.", "the path's start": "Ge11 8.73 8.01 15.34; Ge12 11.27 8.01 15.34; Ge23 8.09 6.00 14.09; Ge27 8.09 10.00 14.07; Cl159 7.89 8.08 17.32; Ge161 10.08 6.23 19.91; H162 9.97 5.97 18.42; H163 8.93 5.54 20.63; H164 11.40 5.69 20.43; H165 10.01 7.73 20.16", "the saddle": "Ge11 8.80 7.99 15.24; Ge12 11.31 8.00 15.30; Ge23 8.11 5.99 14.04; Ge27 8.11 10.01 14.06; Cl159 6.04 8.05 15.88; Ge161 7.36 7.83 18.22; H162 8.53 7.92 16.85; H163 6.37 6.69 18.36; H164 8.67 7.50 18.95; H165 6.91 9.25 18.45", "the path's end": "Ge11 8.80 8.03 15.38; Ge12 11.29 8.01 15.30; Ge23 8.12 6.03 14.15; Ge27 8.11 9.97 14.07; Cl159 6.06 6.35 16.68; Ge161 6.36 6.68 18.82; H162 8.39 8.10 16.85; H163 5.34 5.78 19.49; H164 7.80 6.29 19.08; H165 6.10 8.16 19.03"}, "run_times": ["relaxations with the learned potential PET-MAD and D3(BJ) (160 atoms): 22 s on 8 vCPUs (AMD EPYC).", "search for the step's paths with the learned potential PET-MAD and D3(BJ) (165 atoms): 955 s on 16 vCPUs (Intel Xeon).", "r²SCAN+rVV10 relaxation in our DFT code, with the learned potential PET-MAD choosing the steps, 3 runs (160 to 165 atoms): 173 to 291 s each on 16 vCPUs (AMD EPYC, Intel Xeon).", "r²SCAN+rVV10 single point in our DFT code, with a search for lower electronic states, 6 runs (160 to 165 atoms): 365 to 576 s each on 16 vCPUs (AMD EPYC, Intel Xeon).", "r²SCAN+rVV10 relaxation of a molecule in our DFT code, with the learned potential PET-MAD choosing the steps, 2 runs (5 atoms): 18 to 30 s each on 8 vCPUs (AMD EPYC, Intel Xeon).", "r²SCAN+rVV10 single point of a molecule in our DFT code, with a search for lower electronic states, 2 runs (5 atoms): 19 to 32 s each on 8 vCPUs (AMD EPYC).", "r²SCAN+rVV10 search for saddles and their ends in our DFT code, with the learned potential PET-MAD choosing the steps (165 atoms): 2,551 s on 16 vCPUs (Intel Xeon).", "rev-vdW-DF2 single point of a molecule in our DFT code, with a search for lower electronic states, 2 runs (5 atoms): 11 to 26 s each on 8 vCPUs (AMD EPYC).", "RPBE single point of a molecule in our DFT code, with a search for lower electronic states, 2 runs (5 atoms): 6 to 16 s each on 8 vCPUs (AMD EPYC).", "HSE06-D3(BJ) single point of a molecule in our DFT code, with a search for lower electronic states, 2 runs (5 atoms): 16 to 28 s each on 8 vCPUs (AMD EPYC).", "ωB97M-V single point of a molecule in our DFT code, with a search for lower electronic states, 2 runs (5 atoms): 36 to 76 s each on 8 vCPUs (AMD EPYC).", "rev-vdW-DF2 single point in our DFT code, with a search for lower electronic states (160 atoms): 282 s on 16 vCPUs (AMD EPYC).", "RPBE single point in our DFT code, with a search for lower electronic states (160 atoms): 252 s on 16 vCPUs (AMD EPYC).", "HSE06-D3(BJ) single point in our DFT code, with a search for lower electronic states (160 atoms): 41 s on one H200.", "ωB97M-V single point in our DFT code, with a search for lower electronic states (160 atoms): 140 s on one H200.", "rev-vdW-DF2 single points on 4 structures in our DFT code, with a search for lower electronic states (165 atoms): 1,313 s on 16 vCPUs (AMD EPYC).", "RPBE single points on 4 structures in our DFT code, with a search for lower electronic states (165 atoms): 935 s on 16 vCPUs (AMD EPYC).", "HSE06-D3(BJ) single points on 4 structures in our DFT code, with a search for lower electronic states (165 atoms): 166 s on one H200.", "ωB97M-V single points on 4 structures in our DFT code, with a search for lower electronic states (165 atoms): 521 s on one H200.", "r²SCAN+rVV10 force constants by finite differences in our DFT code, 5 runs (160 to 165 atoms): 1,117 to 4,179 s each on 16 vCPUs (AMD EPYC, Intel Xeon).", "r²SCAN+rVV10 force constants by finite differences in our DFT code, 2 runs (5 atoms): 53 to 125 s each on 8 vCPUs (AMD EPYC).", "single points of a molecule or a capped cluster in HSE06-D3(BJ), ωB97M-V, r²SCAN+rVV10, in a triple-zeta basis, in our DFT code, 7 runs (5 to 19 atoms): 4 to 50 s each on 8 vCPUs (AMD EPYC, Intel Xeon).", "CCSD(T) of a molecule or a capped cluster in a triple-zeta basis, with MP2 in a quadruple-zeta one, in our DFT code, 2 runs (14 atoms): 56 to 65 s each on 16 vCPUs (AMD EPYC).", "CCSD(T) of a molecule or a capped cluster in a triple-zeta basis, with MP2 in a quadruple-zeta one, in our DFT code, 2 runs (5 atoms): 5 to 9 s each on 8 vCPUs (AMD EPYC).", "CCSD(T) of a molecule or a capped cluster in a triple-zeta basis, with MP2 in a quadruple-zeta one, in our DFT code, 3 runs (19 atoms): 49 to 134 s each on 32 vCPUs (AMD EPYC, Intel Xeon)."]}